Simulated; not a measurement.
{"formula": "Ni6GeAs", "space_group": "P4/mmm", "property": "plasma frequency and Fermi velocity", "method": {"name": "r²SCAN", "program": "The DFT code and BoltzTraP2 26.3.1", "known_error": "In our tests on 28 metals, its plasma frequencies missed the measured ones by 13% in the median and were mostly too high, most of all in the magnets Fe and FeSn, at 1.7 and 2.6 times the measured."}, "notes": ["BoltzTraP2 interpolated the bands from 224 irreducible k-points. The sums over the Fermi surface are at 300 K, without spin–orbit coupling. The plasma frequency is Drude's, unscreened. All electrons are taken to have one mean free path λ, which isn't calculated. Correlations that make electrons heavier are left out."], "structure": {"cell": {"a": 3.539, "c": 7.088}, "sites": [["Ni", "1a", 0, 0, 0], ["Ni", "1b", 0, 0, 0.5], ["Ni", "4i", 0, 0.5, 0.2496], ["Ge", "1c", 0.5, 0.5, 0], ["As", "1d", 0.5, 0.5, 0.5]], "relaxed_in": "r²SCAN", "starting_structure": "a calculated one, made by putting other elements into a structure from the Materials Project or the Crystallography Open Database and relaxing it with the learned potential PET-OMat"}, "values": {"plasma_frequency_eV": 2.93, "rms_fermi_velocity_1e5_m_per_s": 2.74, "resistivity_times_mean_free_path_1e-16_ohm_m2": 16.8, "lowest_plasma_frequency_eV": 2.63, "highest_plasma_frequency_eV": 3.07, "resistivity_times_mean_free_path_along_best_axis_1e-16_ohm_m2": 15.2, "resistivity_times_mean_free_path_along_worst_axis_1e-16_ohm_m2": 21.3}, "ground_state": {"method": "r²SCAN", "program": "dft", "energy_above_hull_meV_per_atom": 33, "magnetic_order": "none"}, "notes_on_the_results": {"notes": ["The plasma frequency is 3.07 eV in the ab plane and 2.63 along c, with a root mean square of 2.93. On their own k-mesh, these sums have 0.48 states per eV and atom at the Fermi level.", "The resistivity times λ is 15.2 × 10⁻¹⁶ Ω m² in the ab plane and 21.3 along c, with a harmonic mean of 16.8."]}, "run_times": {"this_property": ["r²SCAN single point with band energies, 2 runs (8 atoms, 486 k-points): 11 s (bands at 90 k-points) and 15 s (bands at 224 k-points) on 4 vCPUs (AMD EPYC).", "r²SCAN single point with band energies (8 atoms, 486 k-points, bands at 320 k-points): 7 s on 16 vCPUs (AMD EPYC).", "BoltzTraP2, band interpolation and Boltzmann transport, 2 runs (8 atoms, 7 bands): 7 s (90 irreducible k-points) and 7 s (224 irreducible k-points) on 4 vCPUs (Intel Xeon).", "Together these used 4.5 vCPU-minutes."]}}